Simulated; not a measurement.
{"formula": "Cr3Mn", "space_group": "Immm", "property": "electric field gradients and quadrupole couplings", "method": {"name": "r²SCAN", "program": "dft", "known_error": "In our tests on 74 crystals, none a known magnet or with a U, 83 quadrupole couplings lay typically 10% from the measured ones, but small ones can be far off, and in four salts with nearly degenerate d orbitals Fe's Mössbauer splittings were mostly 1.6 to 3 times too large."}, "notes": ["The gradients are for atoms at rest. Vzz is the tensor's principal value of largest size. A coupling is the size of eQVzz/h, for the isotope's tabulated quadrupole moment Q (Stone, IAEA, INDC(NDS)-0833, 2021). A site's number counts its element's sites in the structure's order.", "The gradients are those of the magnetic state, whose order, uneven filling of the orbitals or slight distortion can give a site a gradient or an asymmetry that the structure's symmetry forbids. Where it makes a site's atoms differ, the largest is given. An NQR line leaves out the hyperfine field of that order, which would split it.", "The remaining notes are on the crystal's structure and ground state.", "r²SCAN puts the magnetic metals Cr, Fe and Co too low in energy beside many of their compounds, so one that has been made can seem unstable, most of all where that element is among its competing phases.", "r²SCAN can give a metal moments that are too large, or that the real one lacks, and can choose the wrong order.", "r²SCAN's large moments on Cr made several metals' volumes over 5% too large in our tests."], "caution": "Some of these results are doubtful; see the notes after them.", "values": {"sites": {"Cr1": {"Vzz_1e21_V_per_m2": 0.64, "asymmetry": 0.85, "isotope": "53Cr", "quadrupole_coupling_size_MHz": 2.32, "highest_NQR_line_MHz": 1.29}, "Cr2": {"Vzz_1e21_V_per_m2": 0.27, "asymmetry": 0.31, "isotope": "53Cr", "quadrupole_coupling_size_MHz": 0.988, "highest_NQR_line_MHz": 0.502}, "Mn": {"Vzz_1e21_V_per_m2": 0.92, "asymmetry": 0.3, "Vzz_axis": "along a", "isotope": "55Mn", "quadrupole_coupling_size_MHz": 7.32, "highest_NQR_line_MHz": 2.16}}}, "structure": {"cell": {"a": 2.982, "b": 4.275, "c": 8.549}, "sites": [["Cr", "2a", 0, 0, 0], ["Cr", "4j", 0.5, 0, 0.2493], ["Mn", "2c", 0.5, 0.5, 0]], "relaxed_in": "r²SCAN", "starting_structure": "a calculated one from the Alexandria database"}, "ground_state": {"method": "r²SCAN", "program": "dft", "energy_above_hull_meV_per_atom": 41, "magnetic_order": "antiferromagnetic"}, "notes_on_the_results": {"notes": ["By Löwdin's projections, Mn's d orbitals hold 5.57 electrons, and dxy + dx²−y² − (dxz + dyz)/2 − dz² is 0.00, with z along the axis of Vzz. These counts move charge from anions to cations, so they compare only between sites with like neighbours, and to about 0.03 electron. A positive imbalance makes Vzz more positive, but uneven p orbitals, which aren't counted, often outweigh it.", "At Cr1 and Cr2, a coarser mesh of k-points may change the gradient by up to a quarter, or by 0.04 × 10²¹ V/m² where it is small.", "Where the asymmetry is near 1, Vzz's sign and axis say little.", "The remaining notes are on the crystal's structure and ground state.", "Another structure of this formula, one built by analogy in space group Fm-3m, lies 9 meV per atom below the crystal."]}, "run_times": {"this_property": ["r²SCAN single point with electric field gradients, 2 runs (8 atoms, spin-polarised): 26 s (1,728 k-points) and 46 s (3,528 k-points) on 16 vCPUs (Intel Xeon).", "r²SCAN single point (8 atoms, 768 k-points, spin-polarised): 20 s on 16 vCPUs (Intel Xeon).", "Together these used 25 vCPU-minutes."]}}